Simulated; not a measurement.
{"formula": "Pd6GaAl", "space_group": "Cmmm", "property": "orbital make-up of the electronic states", "method": {"name": "r²SCAN, with Löwdin's projections of the states", "program": "our DFT code", "known_error": "In our tests on 61 crystals, our DFT code and VASP agreed within 0.05 eV on a centre and 1 point on a share nine times in ten, but another choice of orbitals often changes a share by 10 to 60% of itself, and typically moves a centre by 0.1 eV, or by 0.3 for an early metal's d and 0.7 for a metal's p."}, "notes": ["Our DFT code projects the states on free atoms' orbitals, made orthogonal by Löwdin's method, and our own script averages over energy, so counts and shares are approximate.", "A shell's centre is the mean energy of the middle 80% of its filled states, over all its element's atoms, and its marks are the means around their 10% and 90% points. Its count includes its share of the bonds, so a formally empty shell has one too.", "Energies are from the Fermi level, and states are counted down to −12 eV, or −17 for Ga 4s, Ga 4p and Al 3p. A shell may have gaps between its marks, so its centre is a mean and needn't be a level. Weight in a distant band can pull a mark far out, and the centre too.", "Densities of states are of both spins, and are converged to about 5%, except beside narrow peaks and in dips. Those at the Fermi level are averaged over about 0.1 eV, so beside a steep edge they take in its tail.", "The rest of the states lies in shells that aren't named, such as most elements' outer s, or in no orbital, as between the atoms. Most metals' empty p shells aren't projected on, so their neighbours' counts and shares take in part of that weight."], "caution": "The crystal's structure or ground state is in some doubt; see the notes after the results.", "values": {"filled_shells": {"Pd 4d": {"electrons_per_atom": 9.3, "centre_eV": -2.77, "lower_mark_eV": -4.7, "upper_mark_eV": -0.9}, "Ga 4s": {"electrons_per_atom": 1.2, "centre_eV": -6.82, "lower_mark_eV": -8.5, "upper_mark_eV": -1.1}, "Ga 4p": {"electrons_per_atom": 2.0, "centre_eV": -3.85, "lower_mark_eV": -5.8, "upper_mark_eV": -1.2}, "Al 3p": {"electrons_per_atom": 1.9, "centre_eV": -3.86, "lower_mark_eV": -5.8, "upper_mark_eV": -1.3}}, "states_at_the_fermi_level_per_eV_per_atom": 0.42, "mean_states_per_eV_per_atom_in_ranges_from_the_fermi_level": {"−1.5 to 0 eV": 1.05, "−0.3 to 0 eV": 0.66, "0 to 0.3 eV": 0.35, "0 to 1.5 eV": 0.26}, "shares_at_the_fermi_level_percent": {"Pd 4d": 63, "Ga 4p": 5, "Al 3p": 5, "Ga 4s": 4, "the rest": 23}, "states_at_the_fermi_level_per_eV_per_atom_of_its_element": {"Pd 4d": 0.35, "Ga 4s": 0.13, "Ga 4p": 0.16, "Al 3p": 0.16}}, "structure": {"cell": {"a": 7.556, "b": 7.62, "c": 4.077}, "sites": [["Pd", "4e", 0.25, 0.25, 0], ["Pd", "4h", 0.1937, 0, 0.5], ["Pd", "4j", 0, 0.3075, 0.5], ["Ga", "2a", 0, 0, 0], ["Al", "2b", 0.5, 0, 0]], "relaxed_in": "r²SCAN", "starting_structure": "a calculated one from the Alexandria database"}, "ground_state": {"method": "r²SCAN", "program": "our DFT code", "energy_above_hull_meV_per_atom": 15, "magnetic_order": "none"}, "notes_on_the_results": {"notes": ["Within 1.5 eV of the Fermi level the density of states, per eV and atom and averaged over about 0.1 eV, is highest (1.55) at −1.15 eV. Within 1.5 eV of the Fermi level it is lowest (0.18) at +1.10 eV.", "The remaining notes are on the crystal's structure and ground state.", "Learned potentials relaxed some other structures of this formula and put them higher, and DFT didn't calculate them, so one may still be lower."]}, "run_times": {"this_property": ["Our DFT code, r²SCAN single point with density of states (8 atoms, 441 k-points, 2,304-point k-mesh for the density of states): 22 s on 16 vCPUs (AMD EPYC)."]}}